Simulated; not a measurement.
{"series": "Al(CH3CH(CH2)CH3)(hfac)* → Al(hfac)* + CH3CH(CH2)CH3* (CH3CH(CH2)CH3 is isobutyl, C4H9) (hfac is hexafluoroacetylacetonate, C5HO2F6), on the clean faces of conductors", "what_changes": "the face", "about": "These values are gathered from the members' own records, and the series may have further members that aren't given here. A pair of members is compared in the methods that have both. The methods disagree on it if two put it in opposite orders, each by more than any stated margin, and it's otherwise too close to tell if one is within that margin. Signs are counted likewise. A percentage is null where the mean size is within the margin. Agreement between methods doesn't show that they're right.", "quantities": [{"quantity": "the reaction's energy, in eV", "methods_and_checks": ["Plane-wave PAW DFT. rev-vdW-DF2 made the structures and vibrations, from starts that learned potentials proposed, and r²SCAN+rVV10, optB88-vdW and RPBE are single points on those structures. optB88-vdW is close kin to rev-vdW-DF2, so their agreement shows little, and RPBE has no dispersion, so it binds large fragments too weakly. A star marks what is adsorbed. Each fragment is alone in its cell on a clean face, where a film that grows is crowded and rough. Energies are electronic, with no zero-point energy unless they say so. Against 9 binding energies of H, O and small molecules on Ru, Rh and Ir, derived from measurements, the mean absolute error was 0.33 eV (29% of the mean size) in rev-vdW-DF2, 0.49 (43%) in r²SCAN+rVV10, 0.33 (29%) in optB88-vdW and 0.29 (25%) in RPBE. In rev-vdW-DF2, all of them were too strong. RPBE's error is mostly that of NH₃ and two alkanes, which it binds too weakly or not at all. In rev-vdW-DF2, 7 differences between them of over 0.2 eV (0.61 on average) were 25% off, and 100% had the right sign. So rev-vdW-DF2 missed our pass mark (0.2 eV and 25%, with differences under 50% off and 85% right in sign). Trends between faces are barely tested. No measured case had a halogen, a precursor or a large ligand, or was on Mo or a compound. In all 26 whole reactions that were checked against tabulated enthalpies (of metal halides, carbonyls and RuO₄), all four methods put the way from the gaseous precursor to the film too far uphill, by a mean 1.6 to 1.9 eV a molecule (47% to 57% of the mean size). Their spread doesn't show this error, and how it's shared among the steps is unknown."], "members": [{"member": "η₂-CuAl(001)", "rev-vdW-DF2": 0.61, "r²SCAN+rVV10": 0.83, "optB88-vdW": 0.63, "RPBE": 0.66}, {"member": "θ-CuAl₂(001)", "rev-vdW-DF2": 0.94, "r²SCAN+rVV10": 0.98, "optB88-vdW": 1.02, "RPBE": 0.95}, {"member": "θ-CuAl₂(101)", "rev-vdW-DF2": 0.53, "r²SCAN+rVV10": 0.4, "optB88-vdW": 0.66, "RPBE": 0.33}], "agreement": {"margin": 0.05, "all methods but RPBE": {"on_each_member's_sign": {"agree": 3, "disagree": 0}, "on_each_pair's_order": {"agree": 2, "disagree": 0, "too_close_to_tell": 1}}, "all methods": {"on_each_member's_sign": {"agree": 3, "disagree": 0}, "on_each_pair's_order": {"agree": 2, "disagree": 0, "too_close_to_tell": 1}}, "r²SCAN+rVV10 against rev-vdW-DF2": {"on_each_member's_sign": {"agree": 3, "disagree": 0}, "on_each_pair's_order": {"agree": 3, "disagree": 0}, "mean_difference": 0.0433, "mean_absolute_difference_as_percent_of_the_mean_size": 18.8, "mean_absolute_difference_in_changes_between_members_as_percent_of_their_mean_size": 85.4}, "optB88-vdW against rev-vdW-DF2": {"on_each_member's_sign": {"agree": 3, "disagree": 0}, "on_each_pair's_order": {"agree": 2, "disagree": 0, "too_close_to_tell": 1}, "mean_difference": 0.0767, "mean_absolute_difference_as_percent_of_the_mean_size": 11.1, "mean_absolute_difference_in_changes_between_members_as_percent_of_their_mean_size": 26.8}, "RPBE against rev-vdW-DF2": {"on_each_member's_sign": {"agree": 3, "disagree": 0}, "on_each_pair's_order": {"agree": 3, "disagree": 0}, "mean_difference": -0.0467, "mean_absolute_difference_as_percent_of_the_mean_size": 12.5, "mean_absolute_difference_in_changes_between_members_as_percent_of_their_mean_size": 61.0}}}, {"quantity": "the barrier, as the rise from the reactants to the highest of them, the top and the products, in eV", "methods_and_checks": ["Plane-wave PAW DFT. rev-vdW-DF2 made the structures and vibrations, from starts that learned potentials proposed, and r²SCAN+rVV10, optB88-vdW and RPBE are single points on those structures. optB88-vdW is close kin to rev-vdW-DF2, so their agreement shows little, and RPBE has no dispersion, so it binds large fragments too weakly. A star marks what is adsorbed. Each fragment is alone in its cell on a clean face, where a film that grows is crowded and rough. Energies are electronic, with no zero-point energy unless they say so. Against 15 barriers of small molecules on Ru, Rh, Ir and NiAl, derived from measurements (three are those of functionals that match molecular beams, one of them RPBE), the mean absolute error was 0.41 eV (46% of the mean size) in rev-vdW-DF2, 0.50 (55%) in r²SCAN+rVV10, 0.35 (39%) in optB88-vdW and 0.16 (18%) in RPBE. On average rev-vdW-DF2 put the 7 from the gas 0.56 eV (77%) too low, the 5 splittings on the surface 0.29 eV (31%) too low and the 3 recombinations 0.28 eV (22%) too high. In rev-vdW-DF2, 29 differences between them of over 0.2 eV (0.87 on average) were 58% off, and 86% had the right sign. So rev-vdW-DF2 missed our pass mark (0.2 eV and 25%, with differences under 50% off and 85% right in sign). RPBE met it. Trends between faces are barely tested. No measured case had a halogen, a precursor or a large ligand, or was on Mo or a silicide. In all 26 whole reactions that were checked against tabulated enthalpies (of metal halides, carbonyls and RuO₄), all four methods put the way from the gaseous precursor to the film too far uphill, by a mean 1.6 to 1.9 eV a molecule (47% to 57% of the mean size). Their spread doesn't show this error, and how it's shared among the steps is unknown."], "members": [{"member": "η₂-CuAl(001)", "r²SCAN+rVV10": 1.92, "optB88-vdW": 1.91, "RPBE": 1.9}, {"member": "θ-CuAl₂(001)", "rev-vdW-DF2": 1.22, "r²SCAN+rVV10": 1.37, "optB88-vdW": 1.24, "RPBE": 1.06}, {"member": "θ-CuAl₂(101)", "rev-vdW-DF2": 0.87, "r²SCAN+rVV10": 0.76, "optB88-vdW": 0.93, "RPBE": 0.9}]}]}